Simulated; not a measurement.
{"formula": "V3Rh2Pd3", "space_group": "Immm", "property": "plasma frequency and Fermi velocity", "method": {"name": "r²SCAN", "program": "The DFT code and BoltzTraP2 26.3.1", "known_error": "In our tests on 28 metals, its plasma frequencies missed the measured ones by 13% in the median and were mostly too high, most of all in the magnets Fe and FeSn, at 1.7 and 2.6 times the measured."}, "notes": ["BoltzTraP2 interpolated the bands from 9938 irreducible k-points. The sums over the Fermi surface are at 300 K, without spin–orbit coupling, averaged over magnetic domains. The plasma frequency is Drude's, unscreened. All electrons are taken to have one mean free path λ, which isn't calculated. Correlations that make electrons heavier are left out.", "These are the figures of the magnetic order that is given, and can change much with that order.", "The remaining notes are on the crystal's structure and ground state.", "r²SCAN can give a metal moments that are too large, or that the real one lacks, and can choose the wrong order.", "r²SCAN's large moments on V made several metals' volumes over 5% too large in our tests."], "values": {"plasma_frequency_eV": 3.03, "rms_fermi_velocity_1e5_m_per_s": 2.57, "resistivity_times_mean_free_path_1e-16_ohm_m2": 15.6, "lowest_plasma_frequency_eV": 2.12, "highest_plasma_frequency_eV": 3.4, "resistivity_times_mean_free_path_along_best_axis_1e-16_ohm_m2": 12.7, "resistivity_times_mean_free_path_along_worst_axis_1e-16_ohm_m2": 27.9}, "structure": {"cell": {"a": 3.816, "b": 3.891, "c": 15.29}, "sites": [["V", "2a", 0, 0, 0], ["V", "4j", 0.5, 0, 0.3616], ["Rh", "4i", 0, 0, 0.2514], ["Pd", "2c", 0.5, 0.5, 0], ["Pd", "4j", 0.5, 0, 0.1216]], "relaxed_in": "r²SCAN", "starting_structure": "a calculated one from the Alexandria database"}, "ground_state": {"method": "r²SCAN", "program": "dft", "energy_above_hull_meV_per_atom": 81, "magnetic_order": "antiferromagnetic"}, "notes_on_the_results": {"notes": ["The plasma frequency is 3.40 eV along b, 3.38 along a and 2.12 along c, with a root mean square of 3.03. On their own k-mesh, these sums have 0.76 states per eV and atom at the Fermi level.", "The resistivity times λ is 12.7 × 10⁻¹⁶ Ω m² along b, 12.8 along a and 27.9 along c, with a harmonic mean of 15.6."]}, "run_times": {"this_property": ["r²SCAN single point with band energies, 51 runs (16 atoms, 400 k-points, spin-polarised): from 52 s (bands at 163 k-points) to 5.8 min (bands at 343 k-points) on 16 vCPUs, summing to 1.9 h.", "BoltzTraP2, band interpolation and Boltzmann transport, 3 runs (16 atoms, 24 bands): from 5 s (163 irreducible k-points) to 12 s (1,226 irreducible k-points) on 4 vCPUs (Intel Xeon), summing to 23 s.", "BoltzTraP2, band interpolation and Boltzmann transport, 2 runs (16 atoms, 24 bands): 50 s (3,604 irreducible k-points) and 4.6 min (9,938 irreducible k-points) on 32 vCPUs (AMD EPYC).", "Together these used 33 vCPU-hours."]}}